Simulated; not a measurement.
{"formula": "CrAs", "space_group": "Pnma", "property": "the elastic constants, and the bulk, shear and Young's moduli", "method": {"name": "small strains, starting from the crystal as relaxed in rev-vdW-DF2", "program": "VASP 6.6.1", "run_in": "rev-vdW-DF2", "as_run": ["VASP strained the relaxed crystal, in rev-vdW-DF2."], "in_general": "The cell is strained slightly along each independent direction, its atoms are relaxed, and the elastic constants are read from the stresses, in the ground state's own method and magnetic order. The moduli are Hill's means for a dense polycrystal at 0 K. They say how a perfect crystal gives at first, and nothing of when it yields or breaks. Our DFT code, VASP or ABINIT gives the forces and stresses, and our own scripts fit the constants to them. Outside our DFT code they also relax the atoms, and they correct VASP's stress for its cutoff."}, "notes": ["VASP strained the relaxed crystal, in rev-vdW-DF2."], "values": {"bulk_modulus_in_GPa": 94, "shear_modulus_in_GPa": 73, "Young's_modulus_in_GPa": 175}, "structure": {"cell": {"a": 5.513, "b": 3.601, "c": 6.088}, "sites": [["Cr", "4c", 0.0114, 0.25, 0.1981], ["As", "4c", 0.1961, 0.25, 0.5827]], "relaxed_in": "rev-vdW-DF2", "starting_structure": "a measured one from the Crystallography Open Database"}, "notes_on_the_results": {"notes": ["Elastic constants in GPa (atoms relaxed under strains of about 2%, x along a and y in the plane of a and b): C₁₁ = 182, C₁₂ = 67.9, C₁₃ = 63.4, C₂₂ = 152, C₂₃ = 47.0, C₃₃ = 163, C₄₄ = 53.0, C₅₅ = 117, C₆₆ = 120.", "A polycrystal, by Hill's mean: bulk modulus 94.0 GPa, shear modulus 73.4 GPa, Young's modulus 175 GPa, Poisson's ratio 0.19."]}, "run_times": {"this_calculation": ["The learned potential PET-OMat, finite-difference Hessian to precondition DFT's relaxation, 7 runs (8 atoms): 7 to 8 s each on 4 vCPUs (Intel Xeon), summing to 53 s.", "VASP, rev-vdW-DF2 relaxation in a fixed cell for the elastic constants, 7 runs (8 atoms, 2,508 k-points, spin-polarised): from 34 min (2 steps) to 3.2 h (4 steps) on 16 vCPUs, summing to 16 h.", "Together these used 255 vCPU-hours."]}}